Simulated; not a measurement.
{"formula": "Cu3Ge", "space_group": "Pmmn", "property": "barrier to an atom's migration", "of": {"atom": "Cu", "mechanism": "interstitial", "path": "the easiest"}, "method": {"name": "r²SCAN in a supercell, on paths from nudged elastic bands in the learned potential PET-MAD", "program": "The DFT code, with UPET 0.3.1 and ASE 3.30 for the paths", "known_error": "For self-interstitials in our tests, plain r²SCAN was within 0.06 eV of the measured barrier in four pure metals, and 0.8 eV above it in platinum."}, "notes": ["The barrier is the least energy, above the lowest form of one isolated interstitial, at which the hops that were found join into an endless path. The energy to make the interstitial, its binding to other defects, and zero-point motion are left out.", "The supercell has 64 atoms and repeats every 9.9 Å, with the crystal's lattice held. The interstitial is neutral, since the crystal is a metal.", "The potential's own values, the hops' lengths and the size corrections come from structures that the learned potential PET-MAD relaxed and DFT didn't. The potential was trained on r²SCAN.", "Each energy has its own size correction, for the strain between the defect and its periodic copies, which the potential finds in a cell of 256 atoms.", "An element's sites are numbered in the order in which the structure lists them.", "Fixed settings of the search for hops, unless a run says otherwise: BFGS relaxes the defect's forms to 0.015 eV/Å or for 150 steps, whichever comes first. A band starts with 5 to 9 images between its ends, and has springs of 1 eV/Å² and the improved tangent. FIRE moves it to 0.3 eV/Å or for 25 steps, and then, with its top image climbing and looser limits for the others, to 0.04 eV/Å or for 80 steps. A band that passes a resting place is split there. A top image that hasn't settled is then moved on its own, by BFGS. A hop is given up if its ends relax to other places, if over 0.12 eV/Å is left on its top image, or if an atom jumps over 2.2 Å between images. In a larger cell BFGS relaxes each form and saddle to 0.01 eV/Å or for 110 steps, with a saddle kept from moving along its band. Any band still running 120 minutes into the search is stopped, and so is any relaxation at 180 minutes.", "Fixed settings of DFT's correction of a hop: it takes up to 10 quasi-Newton steps, which start from the potential's force constants and move no atom over 0.2 Å. They end once the next is predicted to change the energy by under 0.02 eV, or 0.06 after the last that is allowed, and that change is added. A saddle whose first forces reach 0.15 eV/Å (rms) is also tested by a step off it, if any step is left."], "caution": "Some of these results are doubtful; see the notes after them.", "structure": {"origin_choice": 2, "cell": {"a": 4.173, "b": 5.237, "c": 4.527}, "sites": [["Cu", "2a", 0.25, 0.25, 0.1648], ["Cu", "4e", 0.25, 0.0014, 0.6638], ["Ge", "2b", 0.25, 0.75, 0.1755]], "relaxed_in": "r²SCAN", "starting_structure": "a calculated one from the Materials Project"}, "values": {"barrier_eV": 0.03, "path_crosses_the_crystal": "along one line in the ab plane", "hops_calculated_in_DFT": [{"between": "form A and form B", "atoms_move_by_Å": [1.7, 1.56, 1.22, 1.02], "saddle_above_the_lowest_form_eV": 0.03}, {"between": "form A and form B", "atoms_move_by_Å": [1.02, 1.01], "saddle_above_the_lowest_form_eV": 0.03}], "energy_above_the_lowest_form_eV": {"form B": 0.0, "form A": 0.0}, "size_correction_in_the_barrier_eV": 0.02, "by_the_learned_potential_alone": {"barrier_eV": 0.03, "energies_along_the_limiting_hop_without_size_correction_eV": [0.0, 0.0, 0.01, 0.01, 0.02, 0.02, 0.02]}}, "ground_state": {"method": "r²SCAN", "program": "dft", "energy_above_hull_meV_per_atom": 15, "magnetic_order": "none"}, "notes_on_the_results": {"notes": ["As the potential relaxes it, without DFT, the interstitial can rest in several forms. Form A is a pair of Cu atoms 2.21 Å apart, in place of one on a site of Cu1. Form B, which is as low, is a pair of Cu atoms 2.22 Å apart, in place of one on a site of Cu2.", "In the potential the limiting hop only rises, with no saddle, so its top is the interstitial at its upper end.", "On the potential's interstitial and saddle, r²SCAN found forces of 0.07 eV/Å (rms). Relaxing them in r²SCAN moved atoms by up to 0.07 Å. That took 1 step for the interstitial and 1 step for the saddle.", "By the potential alone, on structures that it relaxed and with its size corrections, joining hops into one network in the ab plane takes 0.09 eV more than its own easiest path.", "Joining hops into one network in all three directions takes 0.21 eV, by a calculation that rests partly on structures which only the potential relaxed.", "In the supercell the potential has 0.04 eV for the saddle that limits its own easiest path, and on the same structures, with no atom moved, a second potential, PET-OMat, has 0.07 eV.", "The search follows a limited number of forms and hops, and can miss a lower path. Of 19 candidate hops, 12 were followed to a saddle, and 1 of those proved to be several hops in a row."]}, "run_times": {"this_property": ["The learned potential PET-MAD, relaxations and nudged elastic bands for an interstitial's hops (65 atoms, at least 12 paths, minima and saddles relaxed again with 257 atoms): 15 min on 16 vCPUs (AMD EPYC).", "The learned potential PET-MAD, finite-difference Hessian to precondition DFT's steps, 4 runs (65 atoms): 51 to 60 s each on 4 vCPUs (AMD EPYC), summing to 3.7 min.", "r²SCAN single point, 8 runs (65 atoms, 72 k-points): 2.3 to 7.9 min each on 16 vCPUs, summing to 28 min.", "Together these used 12 vCPU-hours."]}}